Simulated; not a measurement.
{"property": "capture of carriers at a defect's level", "host": "wurtzite AlN", "formula": "AlN", "space_group": "P6_3mc", "defect": "Be on a site of Al next to Be on a site of Al", "symbol": "Be_Al–Be_Al", "level": "(0/-1)", "series": ["Capture at the levels of Be_Al–Be_Al in wurtzite AlN", "Capture at the (0/-1) level of Be_Al in wurtzite AlN, alone and with a neighbouring defect"], "method": "Every value is calculated by DFT, and not measured, in our plane-wave PAW DFT code. Each is under its method's name: the screened hybrid HSE06; DD-r²SCAN, which is r²SCAN with a share of 1/ε∞ = 0.236 of unscreened exact exchange; the middle-range hybrid HISS; or plain r²SCAN, whose gap is too narrow. The cell has 160 sites, on r²SCAN's lattice, with one mean-value k-point and smooth cutoffs centred on 480 eV (HSE06 and HISS) and 510 eV (DD-r²SCAN and r²SCAN). Each charge's start came from a search of many sites, shapes and spins in r²SCAN and HSE06, on an earlier build. HSE06 relaxed those starts. To find two states that a downhill path joins, one charge's structure is then given the other charge and relaxed. Each method relaxed both states at those spins, and followed each along the line through the minima, with closed shells kept unpolarised. Lower electronic states were searched for at both minima's structures, and not at the other points. The points take a looser SCF tolerance than the default, which moved a test's energy by under 0.2 meV. Where the carrier leaves its orbital on the defect, the difference of the two curves is extended as a straight line. Levels have Kumagai and Oba's correction (Phys. Rev. B 89, 195205), and count from that method's own band edges. The ions beyond the cell are added, as a second vibration that a point charge displaces, to the relaxation energies, Huang–Rhys factors, light, barriers and cross-sections. Cross-sections follow Alkauskas, Yan and Van de Walle (Phys. Rev. B 90, 075202), on each method's anharmonic curves. All take HSE06's electron–phonon coupling with the bands within 26 meV of the edge, uncorrected for the cell's charge, and a point charge's Sommerfeld factor at HSE06's harmonic mean mass. That analysis is by our own code. There is no spin–orbit coupling, dispersion term, vibrational entropy or narrowing of the gap by vibrations.", "lab_check": {"result": "This kind missed most of the marks that were set before it was compared with measurements. Only its levels passed. The figures are HSE06's, mostly for Si, Ge and GaN, and no gate oxide or silicon nitride was checked.", "levels": "Passed in HSE06 and DD-r²SCAN, and missed in the other two. 55 of 57 were found, and missed by 0.13 eV on average (10% of the gap), and by up to 0.67. DD-r²SCAN's missed by 0.13, HISS's by 0.18 and r²SCAN's by 0.28. Differences within a host missed by 0.14 eV, which is 90% of their mean size, though those over 0.2 eV had the right sign in 93% of pairs. The only three in oxides (Ga₂O₃ and ZnO) were all about 0.4 eV too shallow (34 to 71% of their depth). HSE06's gaps of GaN and AlN are 8% too narrow, and the other hybrids' 5 to 16% too wide. Oxides' gaps may be further off.", "relaxation_energies": "Missed. 20 were too large by 0.17 eV on average (53% of the measured mean), as an offset and not a factor, and the other hybrids' were larger still. In GaN about 0.07 eV of that comes from how the measured ones are defined. Changes within a host were good to 28%, and those over 0.1 eV had the right sign in 96% of pairs. Ten phonon energies were 37% too low, largely as they leave out the ions beyond the cell.", "light": "Missed. All 16 energies were too low, by 0.45 eV on average (17%; DD-r²SCAN's missed by 12% and HISS's by 11%) and by up to 1.3 in ZnO, though changes over 0.2 eV within a host all had the right sign. Ten widths in GaN were within 11% on average, but their order was unreliable.", "cross_sections": "Missed badly. 30 of 44 got a value. The 16 that release under three times their relaxation energy were off by a median factor of 10, and by up to 10⁵. The other 14 were off by a median factor of about 6,000, and by up to 10¹⁰ or more, nearly all too low, as were all 7 at attractive centres.", "barriers": "Missed. The cross-sections' own had a value for only 11, which missed by 0.02 eV on average, or as much as their size. Of the 16 classical barriers on the curves, 8 were under 0.1 eV, and the rest were 0.12 to 2.3 eV. So a high barrier or a small cross-section here doesn't show that the real capture is slow."}, "known_error": "A random sample, of 69 levels of 25 defects, was repeated in HSE06 in a cell about twice as large, at one k-point. In gaps over 2 eV the levels moved by 0.3% of the gap on average, the relaxation energies by 1.5% of their mean and the barriers by 5% of theirs. In narrower gaps those were 1.3%, 7% and 27%, the last mostly in a few cases. Cross-sections typically moved under twofold, but at worst by over 10⁵ (in Ge). By the later, fuller set of those repeats, about one in nine distances between the minima, and one in seven Huang–Rhys factors, moved by 10% or more. Searching 26 crossings in all coordinates changed their barriers by about 20% of their mean, and lowered 5 by over 0.1 eV. In a small cell, VASP's HSE06 repeated 172 sums of the two relaxation energies to 0.3% of their mean in the wider gaps, and to 0.5% in the narrower. In one more it ended in another electronic state, and was 55% higher. A barrier that rests on an extended curve is rough. Searching 61 defects again, with three times the random moves, found a lower state at 7 of their 183 stable charges (4%).", "definitions": "Q is the mass-weighted distance along the straight line from the higher charge's minimum (x = 0) to the lower's (x = 1). A charge's relaxation energy is its energy at the other's structure above its own minimum. Its phonon energy is from the cell's curvature along Q about that minimum, and its Huang–Rhys factor counts the phonons in its relaxation. A barrier on the curves is the least classical energy at which the two states meet, with the carrier at its band's edge. Tunnelling or a crossing off the line can make a real activation energy far lower, and a repulsive centre's field adds to it. Marcus's is (released − λ)²/4λ, for the mean relaxation energy λ, where the two are within twofold. A capture is inverted if it releases more than the final charge's relaxation energy. Light's energies are vertical ones, between the level and that band's edge. They're given where they lie in the gap and both charges keep the carrier on the defect, and don't show that it glows. A width is at half height, for a Gaussian. It takes one vibration along the line for all those in the cell, and so is narrower than they would give wherever soft and stiff ones both take part. A cross-section is for direct capture by many phonons alone, into one final structure, and is the coefficient over √(3kT/m), with the density-of-states mass. It leaves out capture through excited or hydrogen-like states, other vibrations, Auger capture and light, so a real one can be far larger. The carrier is taken to be in its band, though many oxides trap holes by themselves. A host's atom between the sites, with an empty site beside it, has sometimes just swung aside by about 1 Å, with its bonds whole. A small v is a vacancy.", "notes_with_values_in_HSE06_unless_they_name_another_method": ["Some of these results are doubtful; see the notes after them."], "band_gap_eV": {"HSE06": 5.59, "DD-r²SCAN": 6.65, "HISS": 6.62, "r²SCAN": 4.91}, "level_above_valence_band_eV": {"HSE06": 0.87, "DD-r²SCAN": 1.45, "HISS": 1.39, "r²SCAN": 0.38}, "distance_between_the_minima_u½Å": {"HSE06": 2.15, "DD-r²SCAN": 2.2, "HISS": 2.26, "r²SCAN": 1.97}, "longest_move_of_an_atom_Å": {"HSE06": 0.49, "DD-r²SCAN": 0.51, "HISS": 0.52, "r²SCAN": 0.45}, "part_of_each_relaxation_energy_from_ions_beyond_the_cell_eV": 0.2, "states": [{"charge": 0, "net_spin_μB": 2, "structure_in_HSE06": "One Be lies 0.43 Å from a 4-fold site of Al, with 3 N at 1.72 Å. One Be lies 0.45 Å from a 4-fold site of Al, with 3 N at 1.70 to 1.73 Å. Those two atoms are 3.08 Å apart.", "relaxation_is_a_rough_one_from_an_extended_curve_in": "HSE06 and r²SCAN", "relaxation_energy_eV": {"HSE06": 0.94, "DD-r²SCAN": 1.12, "HISS": 1.33, "r²SCAN": 0.7}, "phonon_energy_meV": {"HSE06": 42, "DD-r²SCAN": 45, "HISS": 46, "r²SCAN": 40}, "Huang_Rhys_factor": {"HSE06": 19.0, "DD-r²SCAN": 22.0, "HISS": 27.0, "r²SCAN": 14.0}}, {"charge": -1, "net_spin_μB": 1, "structure_in_HSE06": "One Be lies 0.41 Å from a 4-fold site of Al, with 3 N at 1.70 to 1.73 Å. One Be lies on a 4-fold site of Al, with 4 N at 1.77 to 1.84 Å. Those two atoms are 3.47 Å apart.", "relaxation_energy_eV": {"HSE06": 1.04, "DD-r²SCAN": 1.17, "HISS": 1.26, "r²SCAN": 0.87}, "phonon_energy_meV": {"HSE06": 61, "DD-r²SCAN": 62, "HISS": 63, "r²SCAN": 59}, "Huang_Rhys_factor": {"HSE06": 15.0, "DD-r²SCAN": 17.0, "HISS": 19.0, "r²SCAN": 13.0}}], "electron_capture": {"reaction": "Be_Al–Be_Al(0) + e⁻ → Be_Al–Be_Al(-1)", "centre": "neutral", "energy_released_eV": {"HSE06": 4.72, "DD-r²SCAN": 5.2, "HISS": 5.23, "r²SCAN": 4.52}, "barrier_rests_on_an_extended_curve_in": "HSE06, DD-r²SCAN, HISS and r²SCAN", "barrier_on_the_curves_eV": {"HSE06": "over 2.5", "DD-r²SCAN": "over 2.5", "HISS": "over 2.5", "r²SCAN": "over 2.5"}, "Marcus's_barrier_eV": {"HSE06": "over 2.5", "DD-r²SCAN": "over 2.5", "HISS": "over 2.5", "r²SCAN": "over 2.5"}, "emitted_light_eV": {"HSE06": 3.68, "DD-r²SCAN": 4.03, "HISS": 3.96, "r²SCAN": 3.65}, "its_width_at_0_K_eV": {"HSE06": 0.47, "DD-r²SCAN": 0.49, "HISS": 0.51, "r²SCAN": 0.45}, "absorbed_light_that_frees_the_carrier_eV": {"DD-r²SCAN": 6.32, "HISS": 6.56}, "doubts_on_the_cross_section": "In HSE06 the capture releases over three times its relaxation energy, where one vibration gives far too little, and other routes usually take over.", "direct_multiphonon_cross_section_at_300_K_cm²": {"HSE06": "under 1e-24", "DD-r²SCAN": "under 1e-24", "HISS": "under 1e-24", "r²SCAN": "under 1e-24"}, "in_HSE06": {"coupling_eV_per_u½Å": 0.019, "coupling_taken_at": "Be_Al–Be_Al(0)", "Sommerfeld_factor_at_300_K": 1.0}}, "hole_capture": {"reaction": "Be_Al–Be_Al(-1) + h⁺ → Be_Al–Be_Al(0)", "centre": "attractive", "energy_released_eV": {"HSE06": 0.87, "DD-r²SCAN": 1.45, "HISS": 1.39, "r²SCAN": 0.38}, "barrier_rests_on_an_extended_curve_in": "HSE06, DD-r²SCAN, HISS and r²SCAN", "barrier_on_the_curves_eV": {"HSE06": 0.0, "DD-r²SCAN": 0.02, "HISS": 0.0, "r²SCAN": 0.05}, "Marcus's_barrier_eV": {"HSE06": 0.0, "DD-r²SCAN": 0.02, "HISS": 0.0, "r²SCAN": 0.05}, "emitted_light_eV": {"DD-r²SCAN": 0.32, "HISS": 0.06}, "absorbed_light_that_frees_the_carrier_eV": {"HSE06": 1.91, "DD-r²SCAN": 2.62, "HISS": 2.65, "r²SCAN": 1.25}, "doubts_on_the_cross_section": "A value over 2.7e-14 cm² passes what s-wave scattering allows at 300 K, so it only shows that the capture is very fast.", "direct_multiphonon_cross_section_at_300_K_cm²": {"HSE06": 2.6e-13, "DD-r²SCAN": 1.5e-13, "HISS": 2.3e-13, "r²SCAN": 5.8e-14}, "its_range_among_the_hybrids_in_decades": 0.2, "in_HSE06": {"coupling_eV_per_u½Å": 0.033, "coupling_taken_at": "Be_Al–Be_Al(0)", "Sommerfeld_factor_at_300_K": 16.0, "coefficient_at_300_K_cm³_per_s": 2.4e-06, "cross_section_cm²": {"150 K": 5.4e-13, "450 K": 1.6e-13}, "its_activation_energy_near_300_K_eV": -0.03}}, "agreement_between_methods": {"the_level_lies": {"in the gap's lower half": "HSE06, DD-r²SCAN, HISS and r²SCAN"}, "the_lower_barrier_on_the_curves_is": {"the hole's": "HSE06, DD-r²SCAN, HISS and r²SCAN"}, "the_electron's_capture_is": {"inverted": "HSE06, DD-r²SCAN, HISS and r²SCAN"}, "the_hole's_capture_is": {"not inverted": "HSE06 and r²SCAN", "inverted": "DD-r²SCAN and HISS"}, "range_of_λ_among_the_hybrids_as_percent_of_its_mean": 27}, "atoms_in_HSE06": {"orbital_that_takes_the_carrier": "By Löwdin's projections at x = 0.4 and one k-point, which can make like atoms differ, it has 48% on N7 (mostly p) and 14% on N6 (mostly p), and 4% on the half of the atoms that is furthest from the defect.", "bonds_and_near_distances_that_change_most_Å_from_0_to_-1": ["N7–Be2 2.618 → 1.837", "N1–Be2 1.697 → 1.812", "N2–Be2 1.697 → 1.810", "N6–Be2 1.731 → 1.771", "Al2–N8 1.895 → 1.923", "Al1–N1 1.911 → 1.884"], "columns": "atom | place at x = 0, in Å from the defect's middle | move to x = 1, in Å | moments at x = 0 and 1, in μB | Bader charges likewise", "nearest_atoms": ["Be1 | -0.80 -0.46 -1.24 | 0.01 0.01 0.02 | 0.02 0.02 | 1.72 1.72", "Be2 | 0.80 0.46 1.24 | 0.01 0.01 0.49 | 0.04 0.02 | 1.72 1.72", "N1 | 2.24 -0.42 1.09 | 0.02 -0.01 0.03 | 0.03 0.00 | -2.48 -2.47", "N2 | 0.76 2.15 1.09 | 0.00 0.02 0.03 | 0.03 0.00 | -2.48 -2.47", "N3 | -0.79 -2.17 -1.39 | 0.00 0.00 0.00 | 0.02 0.02 | -2.48 -2.48", "N4 | -2.28 0.40 -1.39 | 0.00 0.00 0.00 | 0.02 0.02 | -2.48 -2.48", "N5 | 0.69 0.40 -1.39 | 0.00 0.00 -0.02 | 0.03 0.02 | -2.48 -2.48", "N6 | -0.70 -0.40 1.34 | 0.00 0.00 0.05 | 0.69 0.67 | -1.78 -1.79", "N7 | 0.76 0.44 3.85 | 0.00 0.00 -0.29 | 0.68 0.06 | -1.80 -2.43", "Al1 | 2.27 -0.46 -0.82 | -0.03 0.01 0.06 | 0.01 0.00 | 2.48 2.48", "Al2 | -0.84 -0.49 4.19 | 0.07 0.04 -0.05 | 0.04 0.01 | 2.48 2.48", "N8 | -0.80 -0.46 6.09 | 0.01 0.00 -0.02 | 0.04 0.00 | -2.46 -2.48"]}, "curves_in_HSE06": {"columns": "x | Q in u½Å | the cell's energy in eV above its own minimum, of Be_Al–Be_Al(0) | of Be_Al–Be_Al(-1). Brackets mark a point that the curve leaves out, as one charge's electrons are changing their state there or before it, and a dash one that wasn't obtained.", "points": ["-1.57 | -3.38 | 2.630 | –", "-1.16 | -2.50 | 1.406 | (3.253)", "-0.77 | -1.65 | 0.603 | 2.159", "-0.38 | -0.83 | 0.151 | 1.395", "0.00 | 0.00 | 0.000 | 0.841", "0.20 | 0.43 | 0.039 | 0.606", "0.40 | 0.86 | 0.148 | 0.394", "0.60 | 1.29 | 0.314 | 0.208", "0.80 | 1.72 | 0.505 | 0.063", "1.00 | 2.15 | (0.656) | 0.000", "1.31 | 2.83 | (0.933) | 0.292", "1.43 | 3.08 | – | 0.643", "1.58 | 3.40 | – | 1.476", "1.70 | 3.67 | – | 2.693"]}, "host_crystal": {"primitive_cell_Å": ["3.1071 0.0000 0.0000", "-1.5536 2.6908 0.0000", "0.0000 0.0000 4.9789"], "supercell_matrix": [[-4, 0, 0], [1, -2, 2], [2, 5, 0]], "nearest_image_Å": 12.4, "means_over_directions_in_r²SCAN": {"optical_permittivity": 4.24, "static_permittivity": 8.23, "mean_longitudinal_optical_phonon_meV": 113}, "masses_of_one_band_and_valley_in_HSE06": {"electron": {"density_of_states": 0.3, "harmonic_mean": 0.3}, "hole": {"density_of_states": 1.6, "harmonic_mean": 0.64}}}, "notes_on_the_results": {"notes_with_values_in_HSE06_unless_they_name_another_method": ["Be_Al–Be_Al(0) is never the lowest charge (a negative U), by at least 0.02 eV: +1 and -1 are equal at 0.89 eV from the valence band's edge.", "In the search for starts Be_Al–Be_Al(0) had another spin within 0.1 eV, so its spin is undecided.", "In HSE06 and DD-r²SCAN the carrier moves to other atoms on the way to the conduction band, and the curves follow it. Its first orbital might give a lower barrier.", "In DD-r²SCAN and HISS the carrier changes its orbital on the defect between the minima. The curves keep to one orbital, so barriers beyond that change are less sure."]}, "run_times": ["HSE06 relaxation and search for lower electronic states in our DFT code, 3 runs (160 atoms): 22 to 29 s each on one H100.", "HSE06 in our DFT code: both charges' relaxations, the points of both curves, and the searches for lower electronic states (160 atoms): 137 s on one H100.", "HSE06 relaxation of the perfect supercell, and band edges in the primitive cell, in our DFT code (160 atoms): 16 s on one H200.", "HSE06 electron–phonon couplings with the band edges in our DFT code (160 atoms): 103 s on one H100.", "DD-r²SCAN in our DFT code: both charges' relaxations, the points of both curves, and the searches for lower electronic states (160 atoms): 171 s on one H100.", "DD-r²SCAN relaxation of the perfect supercell, and band edges in the primitive cell, in our DFT code (160 atoms): 17 s on one H200.", "HISS in our DFT code: both charges' relaxations, the points of both curves, and the searches for lower electronic states (160 atoms): 180 s on one H100.", "HISS relaxation of the perfect supercell, and band edges in the primitive cell, in our DFT code (160 atoms): 34 s on one H200.", "r²SCAN in our DFT code: both charges' relaxations, the points of both curves, and the searches for lower electronic states (160 atoms): 706 s on 32 vCPUs (AMD EPYC 9755).", "r²SCAN relaxation of the perfect supercell, and band edges in the primitive cell, in our DFT code (160 atoms): 12 s on one H200."]}